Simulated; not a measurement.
{"fragment": "CH3F", "formula": "CH3F", "face": "NiSi(010)", "about": "Part of a network of reactions for the thermal atomic layer deposition of NiSi on itself. The slab was cut from the crystal at rev-vdW-DF2's lattice (a = 5.156, b = 3.364, c = 5.600 Å), and is 6.7 Å thick, with its lowest 40% of atoms held and Ni and Si outermost. In rev-vdW-DF2 its surface energy is 16% above that of the lowest face that was tried, (111), at chemical potentials midway between those of the film's equilibria with its two neighbouring solids. In rev-vdW-DF2's tests of this slab with Cl, CO and an adatom, a finer k-mesh than the energies' moved an energy of adsorption by up to 0.01 eV (0.9%), a wider cell (where the site was the same) by 0.05 eV (3.9%), and more held layers by 0.03 eV (2.3%), where the percentages are of those energies' mean size. Large adsorbates in the wide cell also shift the top atoms sideways, by up to 0.5 Å, which those tests don't cover. ", "method": "Plane-wave PAW DFT. rev-vdW-DF2 made the structures and vibrations, from starts that learned potentials proposed, and r²SCAN+rVV10, optB88-vdW and RPBE are single points on those structures. optB88-vdW is close kin to rev-vdW-DF2, so their agreement shows little, and RPBE has no dispersion, so it binds large fragments too weakly. A star marks what is adsorbed. Each fragment is alone in its cell on a clean face, where a film that grows is crowded and rough. Energies are electronic, with no zero-point energy unless they say so. The slab is Ni40Si40, with its lowest 32 atoms held, in a cell of 1.16 nm² by 25 Å, with a dipole correction. Its k-mesh is 2×2 shifted for structures and 3×3 shifted for energies, which are extrapolated from a Gaussian smearing of 0.2 eV. Each energy had a search for lower electronic states. rev-vdW-DF2's also tested for a magnet, and the other methods have spin only where it found one. Free molecules and solids were relaxed in rev-vdW-DF2 too, in cells and meshes of their own, and each method has one cutoff for them and the slab. Atoms count as bonded within 1.22 times the sum of their covalent radii plus 0.1 Å, and hollows of different stacking aren't told apart. Wavenumbers are with the slab held still, so by the reduced mass the stretch of a bond to one of its atoms is too low, by up to about half where that atom is much the lighter.", "search": "The learned potential PET-MAD relaxed 40 starts, which were made by docking it at random sites. It then tried 16 changes to the lowest. Another learned potential relaxed 96 more starts. DFT relaxed 5 of the proposed structures.", "known_errors": ["Against 9 binding energies of H, O and small molecules on Ru, Rh and Ir, derived from measurements, the mean absolute error was 0.33 eV (29% of the mean size) in rev-vdW-DF2, 0.49 (43%) in r²SCAN+rVV10, 0.33 (29%) in optB88-vdW and 0.29 (25%) in RPBE. In rev-vdW-DF2, all of them were too strong. RPBE's error is mostly that of NH₃ and two alkanes, which it binds too weakly or not at all. In rev-vdW-DF2, 7 differences between them of over 0.2 eV (0.61 on average) were 25% off, and 100% had the right sign. So rev-vdW-DF2 missed our pass mark (0.2 eV and 25%, with differences under 50% off and 85% right in sign). Trends between faces are barely tested. No measured case had a halogen, a precursor or a large ligand, or was on Mo or a compound.", "A random 75 early fragments were searched again, about three times as hard and from another seed. In rev-vdW-DF2 that found a state over 0.1 eV lower (3% of a mean formation energy) in 6 of them, by at most 0.8 eV. The larger ones among them had had about 50 to 65 starts on PET-MAD, where later ones have 112."], "adsorption_energy_eV": {"reaction": "CH3F(g) → CH3F*", "rev-vdW-DF2": -0.2, "r²SCAN+rVV10": -0.28, "optB88-vdW": -0.25, "RPBE": 0.11, "range": "0.39 eV, 186% of their mean size (0.08 eV without RPBE)", "signs": "differ, but only by RPBE's"}, "formation_energy_eV": {"reaction": "CH4(g) + HF(g) → CH3F* + H2(g)", "rev-vdW-DF2": 0.91, "r²SCAN+rVV10": 0.92, "optB88-vdW": 0.82, "RPBE": 1.32, "range": "0.50 eV, 50% of their mean size (0.10 eV without RPBE)", "signs": "agree"}, "desorption": {"about": "Whole, by detailed balance with an ideal gas, assuming that every collision sticks with no barrier, on 15 sites a nm². It may react sooner. The adsorbate's atoms vibrate harmonically on a rigid slab, with imaginary modes and those under 50 cm⁻¹ raised to that, which understates the entropy of what is loosely bound.", "°C": [200, 300, 400], "rev-vdW-DF2_zero_point_change_on_adsorbing_eV": 0.02, "free_energy_of_adsorption_at_10_Pa_eV": {"rev-vdW-DF2": [0.77, 0.96, 1.15], "r²SCAN+rVV10": [0.7, 0.89, 1.07], "optB88-vdW": [0.72, 0.91, 1.1]}, "log10_rate_constant_per_s": {"rev-vdW-DF2": [12.4, 12.6, 12.7], "r²SCAN+rVV10": [11.6, 11.9, 12.1], "optB88-vdW": [11.8, 12.1, 12.3], "range": [0.8, 0.7, 0.6]}, "unbound_at_this_structure_or_too_weakly_bound_for_a_rate_in": ["RPBE"]}, "in_rev-vdW-DF2": {"bonded": "no bond to the slab", "bonds_to_the_slab_Å": "none, and the nearest contact is 2.65 Å", "own_bonds_Å": {"C1–H2": 1.1, "C1–H3": 1.1, "C1–H4": 1.1, "C1–F5": 1.41}, "bader_charge_e": -0.04, "bader_charges_e": {"C1": 0.52, "H2": 0.04, "H3": 0.03, "H4": 0.03, "F5": -0.67}, "work_function_eV": {"clean": 5.01, "with_it": 4.54}, "largest_move_of_a_slab_atom_Å": 0.05, "wavenumbers_cm-1": "37 40 54 67 76 113 964 1144 1147 1418 1431 1436 2945 3031 3045", "poses_and_their_eV_above_it_on_the_structures_mesh": [["no bond to the slab", 0.0], ["no bond to the slab", 0.02]], "structure_Å": "C1 0.00 0.00 3.32; H2 -0.52 0.01 4.28; H3 0.11 1.02 2.92; H4 0.98 -0.49 3.39; F5 -0.79 -0.74 2.41"}, "run_times": ["a search for a fragment's poses with the learned potential PET-MAD (85 atoms): 281 s on 16 vCPUs (Intel Xeon).", "relaxations with a learned potential, and not DFT (85 atoms): 16 s on one shared H100.", "rev-vdW-DF2 relaxation of a slab, 6 runs (80 to 85 atoms): 40 to 395 s each on 16 vCPUs (AMD EPYC, Intel Xeon).", "rev-vdW-DF2 single point on a slab, with a search for lower electronic states, 3 runs (80 to 85 atoms): 38 to 545 s each on 16 vCPUs (AMD EPYC, Intel Xeon).", "r²SCAN+rVV10 single point on a slab, with a search for lower electronic states, 2 runs (80 to 85 atoms): 477 to 766 s each on 16 vCPUs (Intel Xeon).", "optB88-vdW single point on a slab, with a search for lower electronic states, 2 runs (80 to 85 atoms): 35 to 135 s each on 16 vCPUs (AMD EPYC, Intel Xeon).", "RPBE single point on a slab, with a search for lower electronic states, 2 runs (80 to 85 atoms): 28 to 85 s each on 16 vCPUs (AMD EPYC, Intel Xeon).", "rev-vdW-DF2 force constants of an adsorbate by finite differences in the DFT code (85 atoms): 637 s on 16 vCPUs (AMD EPYC)."]}